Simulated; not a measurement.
{"material": "Sc(0001) on Ti-ended TiB₂(0001) (aluminium diboride structure)", "family": "metal films on borides", "design": {"metal": "Sc(0001)", "substrate": "TiB2(0001):Ti"}, "interface": "Sc(0001) on Ti-ended TiB₂(0001) (aluminium diboride structure)", "metal_structure": "hcp", "model": "A clean film on a clean face, at 0 K. It is strained to a common cell with at least six of its atoms to a layer, and never to a smaller one or a multiple of that, even where the two lattices match, so it usually meets the face at many different sites. The work of adhesion is the work to part them, or twice the metal's surface energy if that is less. The contact angle follows from it by the Young–Dupré equation.", "method": "r²SCAN+rVV10 with PAW at 450 eV, in the DFT code. The learned potential PET-MAD searched for the face's reconstruction and the film's placing, and DFT relaxed the lowest that it found, with the ceramic's lower half held and the film's outer layers rigid. There is no dipole correction. Each material's crystal and surface energy, and an insulator's band edges, were calculated once beforehand, and aren't among this design's timed runs.", "check_against_measurements": {"summary": "The work of adhesion was compared with published wetting, mostly read at second hand (Samsonov 1973, Passerone 2006 and 2007, and others). Nearly all is of liquid drops, whose works were divided by 0.78, the median ratio of the liquids' measured tensions to the calculated surface energies. On 18 pairs, changes were 1.21 J/m² off, against 1.36 for predicting none. All 18 were calculated to wet fully, though 13 were measured at over 90°, perhaps on oxidised faces. Each value is then twice the metal's surface energy, whatever the substrate. With one disputed pair, Cu on TiB₂, the method is no better than predicting no change. The height is unchecked. Those pairs are all on TiB₂, ZrB₂ and HfB₂, so the other borides are unchecked, as are films of Sb, Bi and compounds.", "properties": {"work of adhesion": {"bar": "missed, with an error in a change of 1.21 J/m² where at most 0.45 was allowed, and 55% of signs right where 80% were needed", "least_change_taken_as_resolved": "1.3 J/m²"}}}, "caution": "Some of these results are doubtful; see the notes after them.", "work_of_adhesion_J_per_m2": 3.0, "work_to_part_J_per_m2": 3.49, "work_to_part_before_sides_relax_J_per_m2": 3.56, "work_to_part_by_PET_MAD_J_per_m2": 3.28, "given_back_as_sides_relax_J_per_m2": {"film": 0.06, "ceramic": 0.01}, "contact_angle_degrees": 0, "metal_surface_energy_J_per_m2": 1.5, "ceramic_surface_energy_mean_of_both_faces_J_per_m2": 4.68, "first_layer_above_highest_ceramic_atom_angstrom": 2.62, "first_layer_to_nearest_ceramic_atom": {"Sc–Ti": {"least_angstrom": 2.79, "mean_angstrom": 2.91, "film_atoms": 7, "film_atoms_near_the_least": 7, "near_means_within_angstrom": 0.35}, "Sc–B": {"least_angstrom": 4.23, "mean_angstrom": 4.29, "film_atoms": 7, "film_atoms_near_the_least": 6, "near_means_within_angstrom": 0.35}}, "in_the_top_angstrom_of_a_cell_of_the_bare_face": "1 Ti", "area_angstrom2": 71.2, "film_principal_strains": [0.0327, 0.0327], "angle_as_laid_between_film_shortest_in_plane_bond_and_face_shortest_repeat_degrees": 19.1, "k_mesh": [3, 3, 1], "structure_relaxed_by_PET_MAD": {"cell_angstrom": [[9.068, 0.0, 0.0], [4.534, 7.853, 0.0], [0.0, 0.0, 29.419]], "elements": ["Ti", "Ti", "Ti", "Ti", "Ti", "Ti", "Ti", "Ti", "Ti", "B", "B", "B", "B", "B", "B", "B", "B", "B", "B", "B", "B", "B", "B", "B", "B", "B", "B", "Ti", "Ti", "Ti", "Ti", "Ti", "Ti", "Ti", "Ti", "Ti", "B", "B", "B", "B", "B", "B", "B", "B", "B", "B", "B", "B", "B", "B", "B", "B", "B", "B", "Ti", "Ti", "Ti", "Ti", "Ti", "Ti", "Ti", "Ti", "Ti", "B", "B", "B", "B", "B", "B", "B", "B", "B", "B", "B", "B", "B", "B", "B", "B", "B", "B", "Sc", "Sc", "Sc", "Sc", "Sc", "Sc", "Sc", "Sc", "Sc", "Sc", "Sc", "Sc", "Sc", "Sc", "Sc", "Sc", "Sc", "Sc", "Sc", "Sc", "Sc", "Sc", "Sc", "Sc", "Sc", "Sc", "Sc", "Sc"], "positions_angstrom": [[4.573, 7.811, 13.445], [1.467, 2.642, 13.443], [3.021, 5.23, 13.405], [7.566, 7.86, 13.498], [4.492, 2.606, 13.447], [6.045, 5.184, 13.445], [10.635, 7.881, 13.438], [7.564, 2.624, 13.478], [9.081, 5.289, 13.438], [4.542, 6.103, 11.866], [1.513, 0.872, 11.881], [3.015, 3.487, 11.866], [7.558, 6.112, 11.878], [4.535, 0.876, 11.878], [6.044, 3.486, 11.87], [10.581, 6.118, 11.864], [7.566, 0.875, 11.869], [9.064, 3.497, 11.869], [6.052, 6.975, 11.873], [3.016, 1.745, 11.873], [4.534, 4.356, 11.866], [9.072, 6.991, 11.872], [6.047, 1.748, 11.877], [7.558, 4.365, 11.877], [12.099, 6.984, 11.865], [9.069, 1.744, 11.877], [10.573, 4.368, 11.865], [0.004, 0.001, 10.267], [1.509, 2.618, 10.267], [3.023, 5.236, 10.268], [3.023, 0.002, 10.266], [4.533, 2.617, 10.267], [6.047, 5.235, 10.267], [6.047, 0.004, 10.267], [7.557, 2.619, 10.265], [9.067, 5.24, 10.267], [4.534, 6.108, 8.652], [1.511, 0.872, 8.652], [3.022, 3.49, 8.652], [7.556, 6.108, 8.652], [4.534, 0.872, 8.652], [6.045, 3.49, 8.652], [10.579, 6.108, 8.652], [7.556, 0.872, 8.652], [9.068, 3.49, 8.652], [6.045, 6.98, 8.652], [3.023, 1.745, 8.652], [4.534, 4.363, 8.652], [9.068, 6.98, 8.652], [6.045, 1.745, 8.652], [7.556, 4.363, 8.652], [12.09, 6.98, 8.652], [9.068, 1.745, 8.652], [10.579, 4.363, 8.652], [0.0, 0.0, 6.996], [1.511, 2.618, 6.996], [3.022, 5.235, 6.996], [3.022, 0.0, 6.996], [4.534, 2.618, 6.996], [6.045, 5.235, 6.996], [6.045, 0.0, 6.996], [7.556, 2.618, 6.996], [9.068, 5.235, 6.996], [4.534, 6.108, 5.5], [1.511, 0.872, 5.5], [3.022, 3.49, 5.5], [7.556, 6.108, 5.5], [4.534, 0.872, 5.5], [6.045, 3.49, 5.5], [10.579, 6.108, 5.5], [7.556, 0.872, 5.5], [9.068, 3.49, 5.5], [6.045, 6.98, 5.5], [3.023, 1.745, 5.5], [4.534, 4.363, 5.5], [9.068, 6.98, 5.5], [6.045, 1.745, 5.5], [7.556, 4.363, 5.5], [12.09, 6.98, 5.5], [9.068, 1.745, 5.5], [10.579, 4.363, 5.5], [12.759, 8.691, 16.11], [16.122, 9.76, 16.103], [16.702, 13.155, 16.208], [19.328, 10.916, 16.102], [19.906, 14.324, 16.104], [22.516, 11.95, 16.112], [18.574, 7.471, 16.112], [17.974, 14.637, 18.75], [16.689, 7.904, 18.746], [17.343, 11.279, 18.748], [19.924, 9.029, 18.752], [20.579, 12.391, 18.752], [14.096, 10.146, 18.752], [23.816, 13.504, 18.75], [12.804, 8.664, 21.327], [16.043, 9.786, 21.327], [16.69, 13.151, 21.327], [19.281, 10.908, 21.327], [19.929, 14.273, 21.327], [22.52, 12.029, 21.327], [18.633, 7.542, 21.327], [17.986, 14.647, 23.919], [16.69, 7.916, 23.919], [17.338, 11.282, 23.919], [19.929, 9.038, 23.919], [20.576, 12.403, 23.919], [14.1, 10.16, 23.919], [23.815, 13.525, 23.919]]}, "structure_relaxed_by_DFT": {"cell_angstrom": [[9.068, 0.0, 0.0], [4.534, 7.853, 0.0], [0.0, 0.0, 29.419]], "elements": ["Ti", "Ti", "Ti", "Ti", "Ti", "Ti", "Ti", "Ti", "Ti", "B", "B", "B", "B", "B", "B", "B", "B", "B", "B", "B", "B", "B", "B", "B", "B", "B", "B", "Ti", "Ti", "Ti", "Ti", "Ti", "Ti", "Ti", "Ti", "Ti", "B", "B", "B", "B", "B", "B", "B", "B", "B", "B", "B", "B", "B", "B", "B", "B", "B", "B", "Ti", "Ti", "Ti", "Ti", "Ti", "Ti", "Ti", "Ti", "Ti", "B", "B", "B", "B", "B", "B", "B", "B", "B", "B", "B", "B", "B", "B", "B", "B", "B", "B", "Sc", "Sc", "Sc", "Sc", "Sc", "Sc", "Sc", "Sc", "Sc", "Sc", "Sc", "Sc", "Sc", "Sc", "Sc", "Sc", "Sc", "Sc", "Sc", "Sc", "Sc", "Sc", "Sc", "Sc", "Sc", "Sc", "Sc", "Sc"], "positions_angstrom": [[4.554, 7.835, 13.413], [1.481, 2.627, 13.421], [3.021, 5.232, 13.383], [7.558, 7.854, 13.472], [4.511, 2.608, 13.417], [6.048, 5.207, 13.42], [10.603, 7.872, 13.413], [7.556, 2.618, 13.455], [9.069, 5.263, 13.411], [4.538, 6.105, 11.881], [1.513, 0.871, 11.892], [3.017, 3.487, 11.882], [7.556, 6.11, 11.891], [4.531, 0.872, 11.891], [6.045, 3.487, 11.886], [10.579, 6.113, 11.88], [7.56, 0.874, 11.886], [9.064, 3.491, 11.887], [6.05, 6.978, 11.89], [3.018, 1.742, 11.89], [4.534, 4.358, 11.881], [9.067, 6.986, 11.889], [6.046, 1.746, 11.888], [7.556, 4.362, 11.888], [12.094, 6.982, 11.88], [9.067, 1.745, 11.888], [10.574, 4.364, 11.881], [0.003, -0.001, 10.272], [1.508, 2.617, 10.272], [3.022, 5.235, 10.269], [3.022, 0.0, 10.271], [4.532, 2.615, 10.272], [6.047, 5.233, 10.271], [6.046, 0.003, 10.271], [7.556, 2.618, 10.271], [9.066, 5.238, 10.272], [4.534, 6.108, 8.652], [1.511, 0.872, 8.652], [3.022, 3.49, 8.652], [7.556, 6.108, 8.652], [4.534, 0.872, 8.652], [6.045, 3.49, 8.652], [10.579, 6.108, 8.652], [7.556, 0.872, 8.652], [9.068, 3.49, 8.652], [6.045, 6.98, 8.652], [3.023, 1.745, 8.652], [4.534, 4.363, 8.652], [9.068, 6.98, 8.652], [6.045, 1.745, 8.652], [7.556, 4.363, 8.652], [12.09, 6.98, 8.652], [9.068, 1.745, 8.652], [10.579, 4.363, 8.652], [0.0, 0.0, 6.996], [1.511, 2.618, 6.996], [3.022, 5.235, 6.996], [3.022, 0.0, 6.996], [4.534, 2.618, 6.996], [6.045, 5.235, 6.996], [6.045, 0.0, 6.996], [7.556, 2.618, 6.996], [9.068, 5.235, 6.996], [4.534, 6.108, 5.5], [1.511, 0.872, 5.5], [3.022, 3.49, 5.5], [7.556, 6.108, 5.5], [4.534, 0.872, 5.5], [6.045, 3.49, 5.5], [10.579, 6.108, 5.5], [7.556, 0.872, 5.5], [9.068, 3.49, 5.5], [6.045, 6.98, 5.5], [3.023, 1.745, 5.5], [4.534, 4.363, 5.5], [9.068, 6.98, 5.5], [6.045, 1.745, 5.5], [7.556, 4.363, 5.5], [12.09, 6.98, 5.5], [9.068, 1.745, 5.5], [10.579, 4.363, 5.5], [12.794, 8.691, 16.084], [16.096, 9.75, 16.084], [16.686, 13.143, 16.171], [19.309, 10.888, 16.075], [19.905, 14.316, 16.081], [22.487, 11.983, 16.089], [18.577, 7.489, 16.092], [17.974, 14.645, 18.703], [16.687, 7.905, 18.666], [17.344, 11.273, 18.703], [19.927, 9.027, 18.698], [20.57, 12.392, 18.698], [14.096, 10.153, 18.696], [23.807, 13.506, 18.707], [12.802, 8.657, 21.243], [16.041, 9.778, 21.243], [16.688, 13.144, 21.243], [19.279, 10.9, 21.243], [19.927, 14.266, 21.243], [22.518, 12.022, 21.243], [18.631, 7.535, 21.243], [17.984, 14.64, 23.835], [16.688, 7.909, 23.835], [17.336, 11.274, 23.835], [19.927, 9.031, 23.835], [20.574, 12.396, 23.835], [14.098, 10.152, 23.835], [23.813, 13.518, 23.835]]}, "work_of_adhesion_is_capped": "The calculated work to part is larger than the metal's own work of cohesion, so the work of adhesion is the latter. The work to part is the interface's, and a margin of under about 0.1 J/m² doesn't settle which would break first.", "notes_on_the_results": {"known_limit": "The work to part is the strained film's, while the metal's surface energy is the unstrained one. The contact angle, the cap on the work of adhesion and any interface energy therefore mix the two, and may be biased where the strain changes the film's area by over 5%, as it does in this cell. The size of that bias wasn't calculated. "}, "run_times": ["search of a film's placings with PET-MAD (109 atoms): 32 s on 16 vCPUs (Intel Xeon).", "r²SCAN+rVV10 relaxation of a slab, 5 runs (28 to 109 atoms): 29 to 184 s each on 16 vCPUs (Intel Xeon)."]}